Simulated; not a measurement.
{"formula": "CsHgScSe3", "space_group": "Cmcm", "property": "band gap", "method": {"name": "HSE06, without phonons or spin–orbit coupling, but for the values that name the coupling", "program": "dft", "known_error": "In our tests on 150 semiconductors to which it gave 1 to 4 eV, HSE06 missed the measured gap by 0.3 eV on average, and was up to about 1 eV too narrow in ionic ones."}, "notes": ["The change that spin–orbit coupling makes to the gap is from HSE06 made self-consistent with it.", "In our tests on 16 gaps under 4 eV, HSE06 with the coupling was 0.2 eV narrower than measured on average, and it can be 1 eV narrower in an ionic crystal."], "structure": {"cell": {"a": 4.077, "b": 15.929, "c": 10.739}, "sites": [["Cs", "4c", 0, 0.2551, 0.25], ["Hg", "4c", 0, 0.5521, 0.25], ["Sc", "4a", 0, 0, 0], ["Se", "4c", 0, 0.9417, 0.25], ["Se", "8f", 0, 0.3838, 0.5308]], "relaxed_in": "r²SCAN+rVV10", "starting_structure": "a calculated one from the Alexandria database"}, "values": {"band_gap_eV": 2.28, "gap_type": "direct", "valence_top_at": "Γ", "conduction_bottom_at": "Γ", "least_direct_gap_eV": 2.28, "band_gap_with_spin_orbit_eV": 2.19, "least_direct_gap_with_spin_orbit_eV": 2.19}, "ground_state": {"method": "r²SCAN+rVV10", "program": "dft", "energy_above_hull_meV_per_atom": 40, "band_gap_eV": 1.74, "band_gap_with_spin_orbit_eV": 1.67, "magnetic_order": "none"}, "run_times": {"this_property": ["HSE06 single point with band energies (12 atoms, 48 k-points, bands at 1 k-point): 70 s on 16 vCPUs (Intel Xeon).", "HSE06 single point (12 atoms, 12 k-points): 12 s on 16 vCPUs (Intel Xeon).", "HSE06+SOC single point (12 atoms, 12 k-points): 1.9 min on 16 vCPUs (Intel Xeon).", "Together these used 52 vCPU-minutes."]}}